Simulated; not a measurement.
{"material": "CuAu(101) on MoO₃(100) (molybdite structure)", "family": "metal films on oxides and halides", "design": {"metal": "CuAu(101)", "substrate": "MoO3(100)"}, "interface": "CuAu(101) on MoO₃(100) (molybdite structure)", "metal_structure": "L1₀", "model": "A clean film on a clean face, at 0 K. It is strained to a common cell with at least six of its atoms to a layer, and never to a smaller one or a multiple of that, even where the two lattices match, so it usually meets the face at many different sites. The work of adhesion is the work to part them, or twice the metal's surface energy if that is less. The contact angle follows from it by the Young–Dupré equation.", "method": "r²SCAN+rVV10 with PAW at 450 eV, in the DFT code. The learned potential PET-MAD searched for the face's reconstruction and the film's placing, and DFT relaxed the lowest that it found, with the ceramic's lower half held and the film's outer layers rigid. There is no dipole correction. Each material's crystal and surface energy, and an insulator's band edges, were calculated once beforehand, and aren't among this design's timed runs.", "check_against_measurements": {"summary": "The work of adhesion was compared with published wetting, mostly read at second hand (Harding 1970, Ogino 1973, Li 1992, Gladkikh 2015, and others). Nearly all is of liquid drops, whose works were divided by 0.78, the median ratio of the liquids' measured tensions to the calculated surface energies. On 46 pairs, changes were 0.73 J/m² off, against 0.84 for predicting none, but changes of substrate alone were no better than predicting none, and Fe, Co and Ni on silica came out about 1 J/m² too low. So the least change is supported only for a change of metal. A single contact angle, fitted to all pairs, does better, at 0.60. Pairs that reacted in the laboratory were left out, though some are allowed here, such as Ti on MgO. The angle was not scored, and the height and the barrier are unchecked. Three pairs that were found later, on Y₂O₃ and BaTiO₃, were missed by 0.4 to 0.6 J/m², and leave those figures nearly as they are. Only 16 of the listed crystals were compared, so the rest are unchecked, as are films of Sb, Bi and compounds.", "properties": {"work of adhesion": {"bar": "missed, with an error in a change of 0.73 J/m² where at most 0.45 was allowed, and 73% of signs right where 80% were needed", "least_change_taken_as_resolved": "0.8 J/m²"}}, "failed": {"a work of adhesion's change between two substrates": "an error in a change of 0.68 J/m², against a bar of 0.45 and 0.60 for predicting no change"}}, "known_limit": "The work to part is the strained film's, while the metal's surface energy is the unstrained one. The contact angle, the cap on the work of adhesion and any interface energy therefore mix the two, and may be biased where the strain changes the film's area by over 5%, as it does in this cell. The size of that bias wasn't calculated.", "warnings": ["A barrier below about 1 eV may be no barrier at all, since r²SCAN's Fermi level stops near its own conduction edge, which lies up to 0.8 eV below HSE06's.", "There is no Hubbard U, and no spin unless the metal is a magnet, so electrons that pass to the oxide's cations are poorly described.", "The film is perfectly ordered, and none of its elements is let gather at a face. Its contact angle is only formal."], "work_of_adhesion_J_per_m2": 0.6, "work_to_part_J_per_m2": 0.6, "work_to_part_before_sides_relax_J_per_m2": 1.0, "work_to_part_by_PET_MAD_J_per_m2": 0.36, "given_back_as_sides_relax_J_per_m2": {"film": 0.15, "ceramic": 0.25}, "contact_angle_degrees": 125, "metal_surface_energy_J_per_m2": 1.41, "ceramic_surface_energy_mean_of_both_faces_J_per_m2": 0.21, "first_layer_above_highest_ceramic_atom_angstrom": 2.12, "first_layer_to_nearest_ceramic_atom": {"Au–O": {"least_angstrom": 2.47, "mean_angstrom": 2.93, "film_atoms": 6, "film_atoms_near_the_least": 1, "near_means_within_angstrom": 0.35}, "Au–Mo": {"least_angstrom": 4.13, "mean_angstrom": 4.39, "film_atoms": 6, "film_atoms_near_the_least": 4, "near_means_within_angstrom": 0.35}, "Cu–O": {"least_angstrom": 1.97, "mean_angstrom": 2.34, "film_atoms": 6, "film_atoms_near_the_least": 4, "near_means_within_angstrom": 0.35}, "Cu–Mo": {"least_angstrom": 3.65, "mean_angstrom": 3.9, "film_atoms": 6, "film_atoms_near_the_least": 4, "near_means_within_angstrom": 0.35}}, "in_the_top_angstrom_of_a_cell_of_the_bare_face": "1 O", "area_angstrom2": 71.8, "film_principal_strains": [-0.0107, -0.063], "angle_as_laid_between_film_shortest_in_plane_bond_and_face_shortest_repeat_degrees": 31.3, "k_mesh": [3, 3, 1], "electron_barrier_with_HSE06_edges_eV": 0.39, "ceramic_HSE06_gap_on_its_mesh_eV": 3.27, "barrier_range_over_the_middle_atoms_eV": 0.41, "barrier_definition": "The bulk's HSE06 conduction edge, lined up on the electrostatic potential at the slab's middle atoms, less the slab's r²SCAN+rVV10 Fermi level. The range is the span of those atoms' line-ups. That span is between single sites of a thin, relaxed slab, and isn't the mean's error. In 173 test designs the innermost atoms alone moved the mean by at most about 0.25 eV.", "bulk_HSE06_and_r2SCAN_edges_seconds_on_16_CPUs": 131, "crystals": ["MoO₃ is indexed in Pnma, with a = 13.792 Å, b = 3.677 Å, c = 3.905 Å, as DFT relaxed it.", "CuAu is indexed in P4/mmm, with a = 2.845 Å, c = 3.533 Å, as DFT relaxed it. It started from the Crystallography Open Database's entry 9004223, which PET-MAD relaxed first."], "structure_relaxed_by_PET_MAD": {"cell_angstrom": [[-7.353, 3.905, 0.0], [-3.677, -7.81, 0.0], [0.0, 0.0, 33.574]], "elements": ["O", "O", "O", "O", "O", "Mo", "Mo", "Mo", "Mo", "Mo", "O", "O", "O", "O", "O", "O", "O", "O", "O", "O", "O", "O", "O", "O", "O", "O", "O", "O", "O", "O", "Mo", "Mo", "Mo", "Mo", "Mo", "O", "O", "O", "O", "O", "O", "O", "O", "O", "O", "Mo", "Mo", "Mo", "Mo", "Mo", "O", "O", "O", "O", "O", "O", "O", "O", "O", "O", "O", "O", "O", "O", "O", "O", "O", "O", "O", "O", "Mo", "Mo", "Mo", "Mo", "Mo", "O", "O", "O", "O", "O", "Cu", "Cu", "Cu", "Cu", "Cu", "Cu", "Au", "Au", "Au", "Au", "Au", "Au", "Cu", "Cu", "Cu", "Cu", "Cu", "Cu", "Au", "Au", "Au", "Au", "Au", "Au", "Cu", "Cu", "Cu", "Cu", "Cu", "Cu", "Au", "Au", "Au", "Au", "Au", "Au", "Cu", "Cu", "Cu", "Cu", "Cu", "Cu", "Au", "Au", "Au", "Au", "Au", "Au"], "positions_angstrom": [[-4.598, -1.819, 5.5], [-4.598, 2.086, 5.5], [-0.921, -1.819, 5.5], [-4.598, -5.724, 5.5], [-8.274, -1.819, 5.5], [-4.598, -1.655, 7.159], [-4.598, 2.25, 7.159], [-0.921, -1.655, 7.159], [-4.598, -5.56, 7.159], [-8.274, -1.655, 7.159], [-4.598, -3.825, 7.38], [-4.598, 0.08, 7.38], [-8.274, 0.08, 7.38], [-0.921, 0.08, 7.38], [-8.274, -3.825, 7.38], [-6.436, -1.954, 7.696], [-6.436, 1.951, 7.696], [-2.76, -1.954, 7.696], [-6.436, -5.859, 7.696], [-2.76, -5.859, 7.696], [-4.597, -1.952, 9.528], [-4.597, 1.953, 9.528], [-0.921, -1.952, 9.528], [-4.597, -5.857, 9.528], [-8.274, -1.952, 9.528], [-6.436, -0.08, 9.838], [-10.112, -3.985, 9.838], [-2.759, -0.08, 9.838], [-6.436, -3.985, 9.838], [-2.759, -3.985, 9.838], [-6.435, -2.256, 10.062], [-6.435, 1.65, 10.062], [-2.759, -2.256, 10.062], [-6.435, -6.161, 10.062], [-10.112, -2.256, 10.062], [-6.434, -2.087, 11.723], [-6.434, 1.818, 11.723], [-2.758, -2.087, 11.723], [-6.434, -5.992, 11.723], [-10.111, -2.087, 11.723], [-4.61, -0.141, 12.566], [-8.279, -4.048, 12.58], [-0.891, -0.13, 12.567], [-4.586, -4.045, 12.573], [-8.26, -0.138, 12.578], [-4.587, -0.303, 14.219], [-8.273, -4.212, 14.233], [-0.903, -0.302, 14.22], [-4.583, -4.204, 14.226], [-8.262, -0.308, 14.232], [-4.589, -2.045, 14.463], [-4.592, 1.857, 14.47], [-8.253, 1.864, 14.455], [-4.575, -5.943, 14.467], [-8.259, -2.049, 14.468], [-6.425, -3.938, 14.828], [-6.42, -0.016, 14.85], [-2.745, -3.921, 14.831], [-2.748, -0.023, 14.793], [-10.099, -3.928, 14.845], [-4.584, -0.03, 16.63], [-8.3, -3.946, 16.672], [-0.902, -0.022, 16.597], [-4.548, -3.92, 16.678], [-8.26, -0.033, 16.582], [-6.431, -1.936, 16.886], [-6.437, 1.958, 17.086], [-2.734, -1.883, 16.932], [-6.419, -5.794, 16.88], [-2.741, -5.802, 17.007], [-6.428, -3.662, 17.09], [-6.424, 0.222, 17.105], [-2.72, -3.606, 17.114], [-2.744, 0.287, 17.089], [-10.124, -3.623, 17.147], [-6.431, -3.857, 18.783], [-6.461, -0.152, 18.808], [-2.516, -3.741, 18.837], [-2.714, 0.136, 18.783], [-10.266, -3.796, 18.871], [-11.451, 1.69, 21.249], [-13.39, -2.184, 21.226], [-9.146, 0.44, 20.669], [-10.778, -3.551, 20.776], [-6.593, -0.899, 20.608], [-8.417, -4.835, 21.268], [-11.195, -0.963, 21.338], [-12.979, -4.783, 21.322], [-8.706, -2.159, 21.322], [-10.612, -6.146, 21.283], [-13.63, 0.447, 21.327], [-15.507, -3.535, 21.343], [-12.407, -0.23, 23.6], [-14.232, -4.156, 23.615], [-9.941, -1.54, 23.646], [-11.783, -5.464, 23.618], [-7.502, -2.841, 23.62], [-9.366, -6.734, 23.622], [-10.239, 1.052, 23.501], [-12.079, -2.849, 23.461], [-7.81, -0.239, 23.278], [-9.662, -4.118, 23.469], [-12.724, 2.394, 23.498], [-14.547, -1.536, 23.572], [-11.342, 1.979, 25.858], [-13.18, -1.926, 25.858], [-8.891, 0.677, 25.858], [-10.73, -3.228, 25.858], [-6.44, -0.625, 25.858], [-8.278, -4.53, 25.858], [-11.036, -0.625, 25.858], [-12.874, -4.53, 25.858], [-8.585, -1.927, 25.858], [-10.423, -5.832, 25.858], [-13.487, 0.677, 25.858], [-15.325, -3.228, 25.858], [-12.066, 0.442, 28.074], [-13.904, -3.463, 28.074], [-9.614, -0.86, 28.074], [-11.453, -4.765, 28.074], [-7.163, -2.161, 28.074], [-9.002, -6.066, 28.074], [-9.921, 1.744, 28.074], [-11.759, -2.161, 28.074], [-7.47, 0.442, 28.074], [-9.308, -3.463, 28.074], [-12.372, 3.046, 28.074], [-14.21, -0.86, 28.074]]}, "structure_relaxed_by_DFT": {"cell_angstrom": [[-7.353, 3.905, 0.0], [-3.677, -7.81, 0.0], [0.0, 0.0, 33.574]], "elements": ["O", "O", "O", "O", "O", "Mo", "Mo", "Mo", "Mo", "Mo", "O", "O", "O", "O", "O", "O", "O", "O", "O", "O", "O", "O", "O", "O", "O", "O", "O", "O", "O", "O", "Mo", "Mo", "Mo", "Mo", "Mo", "O", "O", "O", "O", "O", "O", "O", "O", "O", "O", "Mo", "Mo", "Mo", "Mo", "Mo", "O", "O", "O", "O", "O", "O", "O", "O", "O", "O", "O", "O", "O", "O", "O", "O", "O", "O", "O", "O", "Mo", "Mo", "Mo", "Mo", "Mo", "O", "O", "O", "O", "O", "Cu", "Cu", "Cu", "Cu", "Cu", "Cu", "Au", "Au", "Au", "Au", "Au", "Au", "Cu", "Cu", "Cu", "Cu", "Cu", "Cu", "Au", "Au", "Au", "Au", "Au", "Au", "Cu", "Cu", "Cu", "Cu", "Cu", "Cu", "Au", "Au", "Au", "Au", "Au", "Au", "Cu", "Cu", "Cu", "Cu", "Cu", "Cu", "Au", "Au", "Au", "Au", "Au", "Au"], "positions_angstrom": [[-4.598, -1.819, 5.5], [-4.598, 2.086, 5.5], [-0.921, -1.819, 5.5], [-4.598, -5.724, 5.5], [-8.274, -1.819, 5.5], [-4.598, -1.655, 7.159], [-4.598, 2.25, 7.159], [-0.921, -1.655, 7.159], [-4.598, -5.56, 7.159], [-8.274, -1.655, 7.159], [-4.598, -3.825, 7.38], [-4.598, 0.08, 7.38], [-8.274, 0.08, 7.38], [-0.921, 0.08, 7.38], [-8.274, -3.825, 7.38], [-6.436, -1.954, 7.696], [-6.436, 1.951, 7.696], [-2.76, -1.954, 7.696], [-6.436, -5.859, 7.696], [-2.76, -5.859, 7.696], [-4.597, -1.952, 9.528], [-4.597, 1.953, 9.528], [-0.921, -1.952, 9.528], [-4.597, -5.857, 9.528], [-8.274, -1.952, 9.528], [-6.436, -0.08, 9.838], [-10.112, -3.985, 9.838], [-2.759, -0.08, 9.838], [-6.436, -3.985, 9.838], [-2.759, -3.985, 9.838], [-6.435, -2.256, 10.062], [-6.435, 1.65, 10.062], [-2.759, -2.256, 10.062], [-6.435, -6.161, 10.062], [-10.112, -2.256, 10.062], [-6.434, -2.087, 11.723], [-6.434, 1.818, 11.723], [-2.758, -2.087, 11.723], [-6.434, -5.992, 11.723], [-10.111, -2.087, 11.723], [-4.614, -0.138, 12.422], [-8.293, -4.041, 12.416], [-0.913, -0.124, 12.415], [-4.578, -4.031, 12.41], [-8.256, -0.126, 12.437], [-4.592, -0.277, 14.082], [-8.285, -4.191, 14.077], [-0.919, -0.28, 14.077], [-4.585, -4.174, 14.071], [-8.268, -0.285, 14.099], [-4.594, -2.028, 14.305], [-4.606, 1.868, 14.297], [-8.261, 1.878, 14.293], [-4.577, -5.922, 14.294], [-8.284, -2.035, 14.304], [-6.435, -3.931, 14.631], [-6.426, -0.035, 14.712], [-2.751, -3.909, 14.678], [-2.759, -0.037, 14.65], [-10.114, -3.94, 14.677], [-4.588, 0.02, 16.51], [-8.319, -3.91, 16.448], [-0.904, 0.025, 16.412], [-4.551, -3.846, 16.464], [-8.281, 0.034, 16.399], [-6.457, -1.953, 16.759], [-6.448, 1.936, 16.971], [-2.736, -1.834, 16.922], [-6.426, -5.786, 16.601], [-2.753, -5.802, 16.857], [-6.437, -3.728, 16.898], [-6.441, 0.17, 16.972], [-2.733, -3.618, 16.972], [-2.741, 0.278, 16.956], [-10.128, -3.65, 16.98], [-6.453, -3.978, 18.583], [-6.55, -0.193, 18.67], [-2.565, -3.815, 18.683], [-2.618, 0.44, 18.67], [-10.263, -3.816, 18.704], [-11.624, 1.516, 20.833], [-13.487, -2.422, 20.426], [-9.253, 0.231, 20.528], [-10.945, -3.715, 20.554], [-6.676, -1.087, 20.426], [-8.574, -5.006, 20.82], [-11.361, -1.138, 21.048], [-13.131, -5.004, 21.041], [-8.829, -2.34, 21.051], [-10.734, -6.317, 21.038], [-13.775, 0.213, 21.033], [-15.603, -3.689, 21.096], [-12.539, -0.433, 23.303], [-14.356, -4.37, 23.324], [-10.091, -1.747, 23.316], [-11.915, -5.655, 23.31], [-7.618, -3.062, 23.3], [-9.488, -6.933, 23.318], [-10.378, 0.858, 23.087], [-12.225, -3.043, 22.991], [-7.942, -0.432, 23.028], [-9.781, -4.312, 23.093], [-12.854, 2.202, 23.084], [-14.66, -1.745, 23.078], [-11.335, 1.989, 25.474], [-13.173, -1.916, 25.474], [-8.884, 0.688, 25.474], [-10.722, -3.218, 25.474], [-6.433, -0.614, 25.474], [-8.271, -4.519, 25.474], [-11.028, -0.614, 25.474], [-12.867, -4.519, 25.474], [-8.577, -1.916, 25.474], [-10.416, -5.821, 25.474], [-13.48, 0.688, 25.474], [-15.318, -3.218, 25.474], [-12.058, 0.453, 27.69], [-13.896, -3.452, 27.69], [-9.607, -0.849, 27.69], [-11.445, -4.754, 27.69], [-7.156, -2.15, 27.69], [-8.994, -6.056, 27.69], [-9.913, 1.755, 27.69], [-11.752, -2.15, 27.69], [-7.462, 0.453, 27.69], [-9.301, -3.452, 27.69], [-12.364, 3.056, 27.69], [-14.203, -0.849, 27.69]]}, "notes_on_the_results": {"warnings": ["The ceramic itself would cleave for less than the work of adhesion, at 0.42 J/m²."]}, "run_times": ["search of a film's placings with PET-MAD (128 atoms): 148 s on 16 vCPUs (AMD EPYC).", "r²SCAN+rVV10 relaxation of a slab, 5 runs (48 to 128 atoms): 36 to 1,147 s each on 16 vCPUs (AMD EPYC).", "r²SCAN+rVV10 levels of a slab (128 atoms): 106 s on 16 vCPUs (AMD EPYC)."]}